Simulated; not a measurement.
{"formula": "Ba3YFe2O9", "space_group": "P-3m1", "property": "plasma frequency and Fermi velocity", "method": {"name": "r²SCAN+U (U = 2.5 eV on Fe)", "program": "The DFT code and BoltzTraP2 26.3.1", "known_error": "In our tests on 28 metals, its plasma frequencies missed the measured ones by 13% in the median and were mostly too high, most of all in the magnets Fe and FeSn, at 1.7 and 2.6 times the measured."}, "notes": ["BoltzTraP2 interpolated the bands from 131 irreducible k-points. The sums over the Fermi surface are at 300 K, without spin–orbit coupling. The plasma frequency is Drude's, unscreened. All electrons are taken to have one mean free path λ, which isn't calculated. Correlations that make electrons heavier are left out.", "These figures depend on the U, and this method can leave a real Mott insulator metallic.", "These are the figures of the magnetic order that is given, and can change much with that order.", "The remaining notes are on the crystal's structure and ground state.", "r²SCAN+U can choose the wrong magnetic order, or give one to a crystal that really has none."], "caution": "The crystal's structure or ground state is in some doubt; see the notes after the results.", "structure": {"cell": {"a": 5.745, "c": 7.072}, "sites": [["Ba", "1a", 0, 0, 0], ["Ba", "2d", "1/3", "2/3", 0.3193], ["Y", "1b", 0, 0, 0.5], ["Fe", "2d", "1/3", "2/3", 0.836], ["O", "3e", 0.5, 0, 0], ["O", "6i", 0.1782, 0.8218, 0.6855]], "relaxed_in": "r²SCAN+U (U = 2.5 eV on Fe)", "starting_structure": "a calculated one from the Alexandria database"}, "values": {"plasma_frequency_eV": 2.07, "rms_fermi_velocity_1e5_m_per_s": 3.76, "resistivity_times_mean_free_path_1e-16_ohm_m2": 44.4, "lowest_plasma_frequency_eV": 2.06, "highest_plasma_frequency_eV": 2.07, "resistivity_times_mean_free_path_along_best_axis_1e-16_ohm_m2": 43.9, "resistivity_times_mean_free_path_along_worst_axis_1e-16_ohm_m2": 44.6, "spin_polarisation_of_current_percent": 100}, "ground_state": {"method": "r²SCAN+U", "program": "dft", "energy_above_hull_meV_per_atom": 50, "magnetic_order": "ferromagnetic"}, "notes_on_the_results": {"notes": ["The plasma frequency is 2.06 eV in the ab plane and 2.07 along c, with a root mean square of 2.07.", "The resistivity times λ is 44.6 × 10⁻¹⁶ Ω m² in the ab plane and 43.9 along c, with a harmonic mean of 44.4.", "The mean plasma frequency is 2.07 eV for the majority spin and 0.04 eV for the minority spin, which add in squares. In these sums the two spins have 0.15 and 0.00 states per eV and atom. With one relaxation time, the current's spin polarisation is 100%, in favour of the majority spin.", "The remaining notes are on the crystal's structure and ground state.", "Another structure of this formula, one built by analogy with a form of Ba₃YRu₂O₉, in space group Cmc2_1, lies 48 meV per atom below the crystal.", "The Fe ions lie on a symmetry axis and, by a rough count from the net moment, may have their d level partly filled, and no run started from a Jahn–Teller distortion that alternates from ion to ion. So r²SCAN+U could have missed a gap that needs such a distortion, or an order of the orbitals or charges.", "The crystal comes out as a metal with its U, which suits insulators: a U favours moments, and an order of charges or orbitals that would open a gap can be missed."]}, "run_times": {"this_property": ["r²SCAN+U single point with band energies, 3 runs (15 atoms, 576 k-points, spin-polarised): from 14 s (bands at 55 k-points) to 64 s (bands at 320 k-points) on 16 vCPUs, summing to 1.8 min.", "BoltzTraP2, band interpolation and Boltzmann transport, 2 runs (15 atoms): 3 s (11 bands, 55 irreducible k-points) and 3 s (12 bands, 131 irreducible k-points) on 4 vCPUs (AMD EPYC).", "Together these used 29 vCPU-minutes."]}}